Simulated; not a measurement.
{"formula": "Ag6ClF7", "space_group": "R3", "property": "band gap under pressure", "method": {"name": "r²SCAN, from cells of slightly less and more volume with the shape and atoms relaxed, at 0 K", "program": "dft", "known_error": "In our tests of r²SCAN on nine mostly stiff crystals without moments, the gap's dE/d ln V was on average 1.0 eV from the measured one and its dE/dP 7 meV per GPa, though a soft crystal's error per GPa can be many times that."}, "notes": ["The remaining notes are on the crystal's structure and ground state.", "r²SCAN puts Cu's and Ag's filled d levels too high, so such a compound's gap is typically 1 to 2 eV too narrow, and can close."], "caution": "Some of these results are doubtful; see the notes after them.", "values": {"gap_slope_with_pressure_meV_per_GPa": -17.8, "gap_slope_with_log_volume_eV": 0.98, "least_direct_gap_slope_with_log_volume_eV": 1.14, "hydrostatic_bulk_modulus_GPa": 55.4}, "structure": {"cell": {"a": 6.919, "c": 15.675}, "sites": [["Ag", "9b", 0.0039, 0.3151, 0], ["Ag", "9b", 0.0238, 0.6865, 0.1512], ["Cl", "3a", 0, 0, 0.4019], ["F", "3a", 0, 0, 0.0493], ["F", "9b", 0.029, 0.384, 0.5101], ["F", "9b", 0.0813, 0.6792, 0.3061]], "relaxed_in": "r²SCAN", "starting_structure": "a calculated one from the Alexandria database"}, "ground_state": {"method": "r²SCAN", "program": "dft", "energy_above_hull_meV_per_atom": 40, "band_gap_eV": 0.12, "magnetic_order": "none"}, "notes_on_the_results": {"notes": ["With 1% less and more volume (steps of 0.01 in ln V), and the shape and atoms relaxed, the pressure changes by +0.58 and −0.53 GPa, which is a bulk modulus of 55.4 GPa. Each 1% of volume changes a by 0.18% and c by 0.63%.", "The r²SCAN gap changes by −10 meV when squeezed and by +9 meV when stretched, so dE/d ln V is 0.98 eV and dE/dP is −17.8 meV per GPa.", "The least direct gap changes by −12 meV when squeezed and by +11 meV when stretched, so its dE/d ln V is 1.14 eV and its dE/dP is −20.6 meV per GPa.", "A slope of under 1 eV in the volume is within the method's error, so even its sign is unsure.", "The remaining notes are on the crystal's structure and ground state.", "Started from a learned potential's guess instead, DFT relaxes the crystal into another form, with space group R3 and 16.21 Å³ per atom, which is 9 meV per atom lower, and which the energy above the hull doesn't count."]}, "run_times": {"this_property": ["r²SCAN relaxation in a fixed cell, 7 runs (14 atoms, 6×6×6 k-mesh): from 7 s (1 step) to 20 s (6 steps) on 16 vCPUs, summing to 95 s.", "r²SCAN single point with band energies, 3 runs (14 atoms, 5×5×5 k-mesh, bands at 95 k-points): 10 to 15 s each on 16 vCPUs (Intel Xeon), summing to 40 s.", "Together these used 36 vCPU-minutes."]}}